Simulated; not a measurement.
{"formula": "BaPaZnP3", "space_group": "P2_1/m", "property": "band gap", "method": {"name": "HSE06, without phonons or spin–orbit coupling, but for the values that name the coupling", "program": "dft", "known_error": "In our three tests on gaps that end in an empty f level, HSE06 without spin–orbit coupling lay 0 to 1.1 eV above the measured optical gap."}, "notes": ["The change that spin–orbit coupling makes to the gap is from HSE06 made self-consistent with it.", "Coordinates of k are in the reciprocal axes of the conventional cell.", "The remaining notes are on the crystal's structure and ground state.", "Few compounds of Pa have been made, so a missing competing phase is likelier than usual."], "values": {"band_gap_eV": 1.3, "gap_type": "indirect", "valence_top_at": "zone-boundary point k = (0.5, 0, 0)", "conduction_bottom_at": "Γ", "least_direct_gap_eV": 1.35, "least_direct_gap_at": "Γ", "band_gap_with_spin_orbit_eV": 1.29, "least_direct_gap_with_spin_orbit_eV": 1.34}, "structure": {"cell": {"a": 8.622, "b": 4.094, "c": 9.109, "beta": 105.5}, "sites": [["Ba", "2e", 0.1992, 0.25, 0.242], ["Pa", "2e", 0.6766, 0.25, 0.1583], ["Zn", "2e", 0.0856, 0.25, 0.5975], ["P", "2e", 0.1183, 0.25, 0.8653], ["P", "2e", 0.5398, 0.25, 0.8465], ["P", "2e", 0.793, 0.25, 0.4713]], "relaxed_in": "r²SCAN+rVV10", "starting_structure": "a calculated one from the Alexandria database"}, "ground_state": {"method": "r²SCAN+rVV10", "program": "dft", "energy_above_hull_meV_per_atom": 29, "band_gap_eV": 1.01, "band_gap_with_spin_orbit_eV": 0.99, "magnetic_order": "none"}, "run_times": {"this_property": ["HSE06 single point with band energies, 2 runs (12 atoms): 33 s (12 k-points, bands at 1 k-point) and 3.4 min (48 k-points, bands at 6 k-points) on 16 vCPUs (Intel Xeon).", "HSE06+SOC single point with band energies (12 atoms, 12 k-points, bands at 1 k-point): 3.1 min on 16 vCPUs (Intel Xeon).", "Together these used 1.9 vCPU-hours."]}}